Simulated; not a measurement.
{"formula": "Bi3In5O12", "space_group": "Ia-3d", "property": "refractive index and optical absorption", "method": {"name": "r²SCAN by independent particles, moved to HSE06's gap, without excitons, local fields, phonons or spin–orbit coupling", "program": "dft", "known_error": "In our tests on 54 crystals with direct gaps over 1.2 eV, it missed the refractive index measured below the gap by 3% on average, while Abbe numbers were about a quarter too high, and absorption near the edge was often only half the measured."}, "notes": ["If p, d or f levels of Bi form a band edge, spin–orbit coupling mixes them, which can brighten a weak or forbidden transition, though not one that parity forbids.", "The onsets share the error of HSE06's gap. In our tests on 56 compounds of Tl, Pb or Bi, HSE06 without spin–orbit coupling missed the measured gap by 0.5 eV on average, and was usually too wide.", "Coordinates of k are in the reciprocal axes of the conventional cell.", "The remaining notes are on the crystal's structure and ground state.", "With spin–orbit coupling a gap in r²SCAN is usually too narrow, so it needn't be nearer the real one than the gap without."], "caution": "Some of these results are doubtful; see the notes after them.", "structure": {"cell": {"a": 13.242}, "sites": [["Bi", "24c", 0.125, 0, 0.25], ["In", "16a", 0, 0, 0], ["In", "24d", 0.375, 0, 0.25], ["O", "96h", 0.0239, 0.0609, 0.6504]], "relaxed_in": "r²SCAN", "starting_structure": "a calculated one from the Alexandria database"}, "values": {"refractive_index_at_long_wavelengths": 2.24, "electronic_permittivity": 5.0, "refractive_index_at_589_nm": 2.33, "abbe_number": 17, "onset_of_direct_absorption_at_1_per_μm_eV": 3.74, "onset_above_band_gap_eV": 0.12, "onset_of_direct_absorption_at_10_per_μm_eV": 3.87, "direct_absorption_at_589_nm_per_μm": 0, "efficiency_of_an_ideal_solar_cell_0.5_μm_thick_by_direct_absorption_percent": 0.4}, "ground_state": {"method": "r²SCAN", "program": "dft", "energy_above_hull_meV_per_atom": 118, "magnetic_order": "none"}, "notes_on_the_results": {"notes": ["Every transition is moved up by 0.77 eV, which makes the least direct gap 3.74 eV, as in HSE06. The band gap in HSE06 is 3.63 eV, and without phonons nothing is absorbed between the two.", "The transition across r²SCAN's least direct gap, at a point near k = (0.52, 0.37, 0.37), is weak: its Kane energy 2|p|²/m is 0.15 eV, as a mean over polarisations. Several states lie at each end, and the Kane energy is summed over those at one end. The first transition at that point whose mean Kane energy is 1 eV or more lies 0.48 eV higher.", "Up to 11 eV, the mean ε₂, smoothed by 0.1 eV, has peaks of 6.9 at 4.8 eV and 6.4 at 6.4 eV.", "Spin–orbit coupling, which is left out, narrows the least direct gap by 0.37 eV, and may move the onsets by as much.", "The remaining notes are on the crystal's structure and ground state.", "The ground state's band edges weren't searched for again with spin–orbit coupling, so its gap with that may be too wide.", "Without spin–orbit coupling, a wide gap in r²SCAN of an oxide of Bi is typically within about 10% of the measured edge of absorption."]}, "run_times": {"this_property": ["HSE06 single point with band energies (80 atoms, 2×2×2 k-mesh, bands at 2 k-points): 76 s on 32 vCPUs (AMD EPYC).", "r²SCAN single point with independent-particle optics (80 atoms, 3×3×3 k-mesh, 608 bands, k·p interpolation between the k-points): 1.8 min on 16 vCPUs (Intel Xeon).", "r²SCAN single point with independent-particle optics (80 atoms, 3×3×3 k-mesh, 1 k-point for the optics, 126 empty bands): 66 s on 16 vCPUs (Intel Xeon).", "Together these used 86 vCPU-minutes."]}}